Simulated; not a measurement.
{"material": "amorphous Hf₆₆Y₃₄ oxynitride with 30% N", "family": "amorphous high-κ oxides", "design": {"base": "Hf", "second": "Y", "second_percent": 34, "third": null, "third_percent": 0, "fourth": null, "fourth_percent": 0, "nitrogen": 30}, "nominal_atomic_percent": {"Hf": 25.47, "N": 18.42, "O": 42.99, "Y": 13.12}, "method": "The learned potential PET-MAD-S 1.6 cooled 6 melts of about 100 atoms (starting temperature 4500 K) at 99 to 300 K/ps, with its pressure corrected to DFT's, to 45% of their starting temperature, and then to 300 K in a few ps. r²SCAN+rVV10 then relaxed each glass's atoms and volume at 0 K. Springs kept the hot anions from pairing. So fast a quench leaves more disorder than a real glass has, and the composition may really crystallise or unmix. VASP then calculated the cells in r²SCAN+rVV10 at one k-point, without spin. A cell counts as relaxed if no force is over 0.15 eV/Å. A learned potential proposes how the ions follow a strain or a field, and directions in which it slides are pinned. That can leave one cell's modulus a fifth too high. The moduli are Voigt's averages, an upper bound. Neighbours are counted within 1.32 times the cation's usual distance to its three nearest anions, and their means are over the cations. The mean bond length averages each kind of bond's median. The formation energy is from the elements' crystals and molecules, whose runs had their own cutoff and k-meshes, with no correction. The electrons' responses are plain r²SCAN's. The spectrum is of independent electrons on a finer mesh, with the empty bands raised by HSE06's shift. Tauc's line is fitted where α is 30,000 to 200,000 per cm, and no gap is given where it ends well below the cells' lowest transitions. The index is at 633 nm, from ε∞ in a finite field, with that spectrum's dispersion.", "check_against_measurements": {"summary": "Against measurements on dense films and bulk glasses of oxides and oxynitrides, this method's mean error, and its root-mean-square error in a change, were: density 1% low and 5% (45 cases); Young's modulus 18% low and 21% (29 cases); index 1% high and 3% (34 cases); dielectric constant κ 3% low and 37% (76 cases); Tauc gap 13% low and 23% (31 cases, and 1 with no value). Over amorphous materials of all sorts, they were 1% high and 2% for 50 bond lengths, and 1% high and 13% for 53 coordination numbers. No formation energy or thermal conductivity was compared.", "properties": {"density": {"bar": "met", "least_change_taken_as_resolved": "12%"}, "Young's modulus": {"bar": "missed, with an error in a change of 21% (23% among films), against a bar of 11% and 64% for predicting no change", "least_change_taken_as_resolved": "26%"}, "refractive index": {"bar": "missed, with an error in a change of 4.1% among films, against a bar of 3.5% and 19% for predicting no change", "least_change_taken_as_resolved": "7%"}, "dielectric constant κ": {"bar": "missed, with an error in a change of 37% (45% among films), against a bar of 15% and 90% for predicting no change", "least_change_taken_as_resolved": "57%"}, "Tauc gap": {"bar": "missed, with an error in a change of 23%, against a bar of 9% and 39% for predicting no change", "least_change_taken_as_resolved": "26%"}, "mean bond length": {"bar": "missed, with an error in a change of 2.7% among films, against a bar of 2% and 22% for predicting no change", "least_change_taken_as_resolved": "4%"}, "mean coordination number": {"bar": "missed, with an error in a change of 13% (15% among films), against a bar of 10% and 69% for predicting no change", "least_change_taken_as_resolved": "17%"}}}, "density_g_per_cm3": {"mean": 8.258, "standard_error": 0.058, "cells": 6}, "youngs_modulus_gpa": {"mean": 140.397, "standard_error": 6.731, "cells": 6}, "refractive_index": {"mean": 2.271, "standard_error": 0.009, "cells": 4}, "static_dielectric_constant": {"mean": 21.202, "standard_error": 0.796, "cells": 4}, "tauc_gap_ev": {"mean": 3.715, "standard_error": 0.084, "cells": 4}, "mean_coordination": {"mean": 5.987, "standard_error": 0.046, "cells": 6}, "mean_bond_length_angstrom": {"mean": 2.193, "standard_error": 0.004, "cells": 6}, "formation_energy_ev_per_atom": {"mean": -3.135, "standard_error": 0.012, "cells": 6}, "reuss_lower_bound_on_youngs_modulus_gpa": 129.178, "neighbours": {"Hf": {"N": {"number": 2.15, "median_distance_angstrom": 2.118}, "O": {"number": 3.634, "median_distance_angstrom": 2.117}}, "N": {"Hf": {"number": 2.964, "median_distance_angstrom": 2.118}, "Y": {"number": 1.054, "median_distance_angstrom": 2.39}}, "O": {"Hf": {"number": 2.155, "median_distance_angstrom": 2.117}, "Y": {"number": 1.5, "median_distance_angstrom": 2.305}}, "Y": {"N": {"number": 1.481, "median_distance_angstrom": 2.39}, "O": {"number": 4.899, "median_distance_angstrom": 2.305}}}, "spectrum": {"note": "Near and below the gap it includes the defect states that so fast a quench leaves.", "photon_energy_ev": [2.7, 3.2, 3.7, 4.2, 4.7, 5.2, 5.7, 6.2, 6.7], "epsilon_2": [0.0, 0.0, 0.024, 0.401, 1.386, 2.648, 3.7, 4.498, 4.965]}, "notes_on_the_results": {"remarks": ["1 of the 6 melts showed Bragg peaks at first, and ended amorphous only when cooled again, faster.", "HSE06's highest filled and lowest empty levels at Γ, which may be a defect's, lie 4.06, 3.86, 3.76, 3.70 eV apart in the cells. It puts the six levels on each side of the gap 0.82 eV further apart, on average, than r²SCAN does.", "Tauc's line is fitted to the cells' mean r²SCAN spectrum of independent electrons, raised by that much, where α is 30,000 to 200,000 cm⁻¹. α first reaches 10,000 cm⁻¹ at 3.95 eV and 100,000 cm⁻¹ at 4.60 eV.", "The cells' own indices are 2.279, 2.245, 2.287, 2.273, and those cells' mean density is 8.246 g/cm³."]}, "run_times": ["melt and quench on the learned potential PET-MAD-S 1.6 (with VASP's single points, to correct its pressure), 6 runs (96 to 101 atoms): 9,879 to 17,465 s each on 4 vCPUs (AMD EPYC).", "r²SCAN+rVV10 relaxation in VASP, 6 runs (96 to 101 atoms): 366 to 761 s each on 16 vCPUs (AMD EPYC, Intel Xeon).", "r²SCAN response to a field in VASP, 4 runs (101 atoms): 1,741 to 2,472 s each on 16 vCPUs (AMD EPYC, Intel Xeon).", "r²SCAN+rVV10 force constants in VASP, 4 runs (101 atoms): 807 to 977 s each on 16 vCPUs (AMD EPYC).", "r²SCAN+rVV10 elastic constants in VASP, 6 runs (96 to 101 atoms): 888 to 1,412 s each on 16 vCPUs (AMD EPYC, Intel Xeon).", "HSE06 levels in VASP, 4 runs (101 atoms): 336 to 464 s each on 16 vCPUs (AMD EPYC, Intel Xeon).", "r²SCAN optical spectrum in VASP, 4 runs (101 atoms): 485 to 883 s each on 16 vCPUs (AMD EPYC, Intel Xeon)."]}